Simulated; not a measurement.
{"formula": "Sc4SbSe2", "space_group": "Cmcm", "property": "optical response and colour of a metal", "method": {"name": "r²SCAN", "program": "dft", "known_error": "In our tests on 21 metals, its reflectance near 633 nm missed the measured one by 4 percentage points in the median, but by 19 to 28 in copper, TiN and AuAl₂, and in an earlier test by 38 in VN."}, "notes": ["The spectrum is that of independent particles, without local fields or spin–orbit coupling. The free electrons' damping isn't calculated, but taken as 0.1 eV. The transitions between bands are smeared by 0.1 eV, and their lifetimes, which would smooth peaks and dips, are left out.", "A reflectance is a flat surface's at normal incidence, and the colour is that of its mirror reflection in daylight. They and ε are means over polarisations. The film is free-standing and has that mean ε, and the sunlight is AM1.5G. The sphere is far smaller than the wavelength, and a value for a range is a mean over photon energy. The dip is the lowest clear local minimum from 390 to 750 nm, and its place is only rough.", "The lowest plasmon is taken as the first energy at which ε₁ rises through zero with an ε₂ under 2, or under 5 if that zero is sharp. The strongest peak of energy loss can lie far higher. Over 8 eV ε₁ often grazes zero, so the plasmon can be many eV wide, and another zero could have counted. Its energy hasn't been tested against measurement."], "structure": {"cell": {"a": 3.904, "b": 12.578, "c": 12.69}, "sites": [["Sc", "4a", 0, 0, 0], ["Sc", "4c", 0, 0.4341, 0.25], ["Sc", "8f", 0, 0.2675, 0.6245], ["Sb", "4c", 0, 0.1036, 0.25], ["Se", "8f", 0, 0.3645, 0.058]], "relaxed_in": "r²SCAN", "starting_structure": "a calculated one from the Alexandria database"}, "values": {"unscreened_plasma_energy_of_free_electrons_eV": 2.13, "least_unscreened_plasma_energy_over_polarisations_eV": 1.79, "polarisation_of_plasmon_and_onset": "along b", "lowest_plasmon_eV": 16.88, "interband_onset_eV": null, "reflectance_percent": {"450 nm": 28, "550 nm": 42, "633 nm": 46, "650 nm": 46}, "permittivity_at_633_nm": {"ε1": -0.41, "ε2": 12}, "dip_in_reflectance": {"wavelength_nm": 440, "reflectance_percent": 28}, "interband_ε2": {"0.5 eV": 61, "0.75 eV": 37, "1 eV": 23, "1.25 eV": 16, "1.5 eV": 15, "2 eV": 11, "3 eV": 8.4, "5 eV": 8.0}, "plasmonic_quality_−ε1/ε2_at_633_nm": 0.03, "colour_CIELAB": {"L*": 70, "a*": -2, "b*": 14, "C*": 14}, "sunlight_absorbed_by_an_opaque_piece_percent": 52, "daylight_through_a_10_nm_film_percent": 42, "width_of_hyperbolic_range_eV": 0.0, "absorption_of_a_small_sphere_in_water_um2_per_um3": {"400 to 700 nm": 22, "700 to 1350 nm": 8.7}, "mean_interband_ε2_from_800_to_2500_nm": 27}, "ground_state": {"method": "r²SCAN", "program": "dft", "energy_above_hull_meV_per_atom": 65, "magnetic_order": "none"}, "notes_on_the_results": {"notes": ["The free electrons' plasma energy is 2.13 eV (2.2 along a, 2.3 along b and 1.8 along c). The plasmon is given for light polarised along b, where the crystal conducts best. That polarisation's ε₁ first rises through zero at 2.09 eV, but with an ε₂ of 8.9 that is too damped to count as a plasmon. The lowest zero that is sharp, or has little loss, is the plasmon at 16.88 eV.", "Up to 8 eV, the mean ε₂ of the transitions between bands has local peaks of 8.6 at 3.8 eV and 8.1 at 5.0 eV. For light polarised along b, the ε₂ of the transitions between bands is already over 1 at 0.3 eV, the lowest energy that is looked at, so no onset is given. A clear window, in which it stays under 1 just above the plasmon, is looked for only where the plasmon lies under 5 eV.", "At 633 nm, by axis, ε is −0.33 + 11i along a, −1.3 + 10i along b and 0.38 + 14i along c. Depending on the polarisation, it reflects 44% along a, 46% along b and 47% along c, a contrast of 4 points by the unrounded values.", "Between 0.5 and 5 eV, a small sphere of it in water absorbs with its most prominent peak at 2.57 eV, where its cross-section for each volume is 29 μm² per μm³ and ε is 0.26 + 7.2i for the polarisation that absorbs most. By 5 eV that cross-section has risen further, to 46. The sphere's plasmon needs ε₁ near −3.5 and a small ε₂.", "From 0.3 eV, the lowest energy that is looked at, to 2.09 eV, ε₁ is negative for one polarisation and positive for another, and that is the widest of several such stretches. But to count as hyperbolic it has to be larger in size than ε₂ in both, and no such range is 0.05 eV wide. Within that stretch it comes nearest at 0.80 eV, where ε is −24 + 33i along a, −20 + 34i along b and 7.5 + 31i along c."]}, "run_times": {"this_property": ["r²SCAN single point with independent-particle optics (14 atoms, 192 k-points, 128 empty bands): 64 min on 4 vCPUs (AMD EPYC)."]}}